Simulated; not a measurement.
{"formula": "Sr3Co(CN)3", "space_group": "P6_3/m", "property": "surface energy and band edges", "of": {"face": "(1 1 -2 0)", "termination": "N (out of SrN), with Sr (out of SrN) at 0.50 Å, N (out of SrN) at 1.09 Å, C at 1.22 Å, Sr (out of SrN) at 1.55 Å and SrCN at 1.88 Å beneath it as cut"}, "method": {"name": "r²SCAN on a slab, with HSE06 for the band edges that are marked so", "program": "dft", "known_error": "In our tests on ten faces, ionisation energies were on average 0.4 eV off in HSE06 and 0.8 in r²SCAN, and up to 1.1 and 1.7 too low (MgO), and seven faces' affinities 0.3 and 0.4 eV off on average, and up to 0.9 and 1.2; the surface energy is untested."}, "notes": ["The cut isn't flat, but goes round some atoms.", "The cut breaks 9.9 Sr–C (2.80 to 2.93 Å) and 9.9 Sr–N (2.55 to 2.99 Å) bonds per nm², for the two new faces together.", "The slab is bare and stoichiometric. A learned potential (PET-OMat) chose its cut and starting positions, from which r²SCAN relaxed it, with its middle held. A reconstruction may have been missed.", "The remaining notes are on the crystal's structure and ground state.", "The gap in r²SCAN is typically 20 to 30% too narrow, by our tests."], "caution": "Some of these results are doubtful; see the notes after them.", "values": {"surface_energy_J_per_m2": 0.69, "ionisation_energy_eV": 2.52, "electron_affinity_eV": 1.28, "ionisation_energy_hse06_eV": 2.65, "electron_affinity_hse06_eV": 0.96, "gap_at_face_eV": 1.24, "tensile_surface_stress_averaged_over_directions_N_per_m": 0.8, "outer_atoms_move_out_from_slab_middle_A": {"N": 0.02}}, "structure": {"cell": {"a": 8.68, "c": 5.389}, "sites": [["Sr", "6h", 0.372, 0.0655, 0.25], ["Co", "2c", "1/3", "2/3", 0.25], ["C", "6h", 0.1492, 0.6957, 0.25], ["N", "6h", 0.0236, 0.7248, 0.25]], "relaxed_in": "r²SCAN", "starting_structure": "a calculated one from the Materials Project", "slab": {"atoms": 100, "thickness_A": 21.7, "surface_cell": {"a": 5.39, "b": 15.03, "gamma": 90.0}}}, "ground_state": {"method": "r²SCAN", "program": "dft", "energy_above_hull_meV_per_atom": 0, "magnetic_order": "none"}, "notes_on_the_results": {"notes": ["The band edges in HSE06 rest on its gap for the crystal, of 1.69 eV. If this gap lies between the filled and the empty d levels of Co, HSE06 may overstate it, since in pyrite it sets such levels over 1 eV farther apart than GW does (Zhang and Jiang, 2021, Front. Chem. 9, 747972)."]}, "run_times": {"this_property": ["The learned potential PET-OMat, first guess at the structure, which DFT may not use (20 atoms): 11 s on 4 vCPUs (AMD EPYC).", "The learned potential PET-OMat, screening and relaxations of candidate slabs, 4 runs: from 2.3 min (at most 128 atoms, 1 face) to 14 min (at most 128 atoms, 14 faces) on 16 vCPUs, summing to 24 min.", "r²SCAN relaxation in a fixed cell, 6 runs (cell with vacuum): from 20 s (60 atoms, 9 k-points, 4 steps) to 83 s (100 atoms, 6 k-points, 7 steps) on 16 vCPUs (AMD EPYC), summing to 3.8 min.", "r²SCAN single point, 7 runs (cell with vacuum): from 14 s (40 atoms, 16 k-points) to 66 s (100 atoms, 8 k-points) on 16 vCPUs (AMD EPYC), summing to 3.3 min.", "r²SCAN single point, 5 runs: from 16 s (20 atoms, 112 k-points) to 30 s (40 atoms, 4 k-points, cell with vacuum) on 4 vCPUs (AMD EPYC), summing to 1.9 min.", "r²SCAN single point with band energies, 3 runs (cell with vacuum): from 27 s (60 atoms, 16 k-points, bands at 8 k-points) to 2.4 min (100 atoms, 8 k-points, bands at 18 k-points) on 16 vCPUs (AMD EPYC), summing to 3.7 min.", "r²SCAN single point with band energies, 2 runs (20 atoms, bands at 1 k-point): 11 s (45 k-points) and 11 s (36 k-points) on 4 vCPUs (AMD EPYC).", "HSE06 single point with band energies (20 atoms, 45 k-points, bands at 1 k-point): 27 s on 16 vCPUs (AMD EPYC).", "HSE06 single point, 3 runs (cell with vacuum): from 5.0 min (40 atoms, 4 k-points) to 12 min (60 atoms, 3 k-points) on 16 vCPUs (AMD EPYC), summing to 28 min.", "Together these used 17 vCPU-hours.", "These runs were for 3 cuts of its faces together."]}}